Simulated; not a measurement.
{"formula": "ZrB12", "space_group": "Fm-3m", "property": "the elastic constants, and the bulk, shear and Young's moduli", "method": {"name": "small strains, starting from the crystal as relaxed in PBE+D3", "program": "our DFT code", "run_in": "PBE+D3", "as_run": ["Our DFT code strained the relaxed crystal, in PBE+D3."], "in_general": "The cell is strained slightly along each independent direction, its atoms are relaxed, and the elastic constants are read from the stresses, in the ground state's own method and magnetic order. The moduli are Hill's means for a dense polycrystal at 0 K. They say how a perfect crystal gives at first, and nothing of when it yields or breaks. Our DFT code, VASP or ABINIT gives the forces and stresses, and our own scripts fit the constants to them. Outside our DFT code they also relax the atoms, and they correct VASP's stress for its cutoff."}, "notes": ["Our DFT code strained the relaxed crystal, in PBE+D3."], "structure": {"cell": {"a": 7.344}, "sites": [["Zr", "4a", 0, 0, 0], ["B", "48i", 0.5, 0.1696, 0.1696]], "relaxed_in": "PBE+D3", "starting_structure": "a measured one from the Crystallography Open Database"}, "values": {"bulk_modulus_in_GPa": 242, "shear_modulus_in_GPa": 214, "Young's_modulus_in_GPa": 496}, "notes_on_the_results": {"notes": ["Elastic constants in GPa (atoms relaxed under strains of about 2%): C₁₁ = 450, C₁₂ = 138, C₄₄ = 264.", "A polycrystal, by Hill's mean: bulk modulus 242 GPa, shear modulus 214 GPa, Young's modulus 496 GPa, Poisson's ratio 0.16."]}, "run_times": {"this_calculation": ["Our DFT code, PBE+D3 relaxation in a fixed cell for the elastic constants, 2 runs (13 atoms, 13×13×13 k-mesh): 7 s (3 steps) and 25 s (5 steps) on 16 vCPUs (AMD EPYC)."]}}